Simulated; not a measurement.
{"formula": "MgTe0.104Se0.896", "space_group": "P6_3mc", "property": "random alloy", "of": {"alloy": "MgTe1-xSex", "x": 0.896}, "method": {"name": "r²SCAN+rVV10 on a special quasirandom cell of 96 atoms, at 0 K and without the entropy of mixing; the gap is HSE06's without spin–orbit coupling, self-consistent on one k-point, plus what a dense mesh adds in the end members, and with degenerate band edges averaged", "program": "The DFT code, and icet 4.0 for the arrangement", "known_error": "In our tests on 14 alloys of tetrahedral semiconductors, the gap (with spin–orbit coupling, where that was calculated) was on average 0.2 eV narrower than the measured one (mostly at low temperature); and six alloys' interaction parameters lay on average 0.03 eV from those fitted to phase diagrams, usually above."}, "notes": ["The distances are means over each shared site's 4 nearest atoms.", "The formation energy is relative to hcp Mg, trigonal Se and trigonal Te."], "caution": "Some of these results are doubtful; see the notes after them.", "structure": {"cell": {"a": 4.244, "c": 6.857}, "sites": [["Mg", "2b", "1/3", "2/3", 0], [{"Te": 0.104, "Se": 0.896}, "2b", "1/3", "2/3", 0.3785]], "relaxed_in": "r²SCAN+rVV10", "starting_structure": "one between the relaxed MgTe and MgSe, both begun in the structure of MgTe, which is a measured one from the Crystallography Open Database"}, "values": {"band_gap_eV": 3.29, "band_gap_with_spin_orbit_eV": 3.18, "gap_type": null, "bowing_at_this_x_eV": null, "end_members_gaps_in_this_structure_eV": {"MgTe": 3.38, "MgSe": 3.68}, "mixing_energy_meV_per_atom": 6.4, "interaction_parameter_eV_per_shared_site": 0.138, "formation_energy_eV_per_atom": -1.404, "density_g_per_cm3": 3.36, "volume_Å3_per_atom": 26.74, "volume_above_vegards_law_percent": -0.1, "mean_nearest_neighbour_distances_Å": {"Mg–Te": 2.75, "Mg–Se": 2.57}}, "ground_state": {"method": "r²SCAN+rVV10", "program": "dft", "energy_above_hull_meV_per_atom": 23}, "notes_on_the_results": {"notes": ["The valence top has only 39% of its weight at Γ, unlike an end member's, so the gap counts as neither direct nor indirect. It may be narrower in a larger cell.", "The gap with spin–orbit coupling is HSE06's, less the 0.11 eV that the coupling takes from r²SCAN+rVV10's gap in this cell.", "The bowing has no value, since a band edge is unlike the end members'. Taken as they stand, the gaps would give 3.85 eV.", "Among measured and predicted phases the hull is of MgSe (Fm-3m) and MgTe (P6_3mc), and lies 17 meV per atom below the end members in this structure, from which the mixing energy is taken.", "The structure is the supercell's average, in MgTe's symmetry, and the atoms lie up to 0.22 Å from its sites. A learned potential took the relaxation's first steps, and DFT finished it."]}, "run_times": {"this_property": ["r²SCAN+rVV10 single point, 3 runs (4 atoms): from 4 s (75 k-points) to 5 s (320 k-points) on 4 vCPUs (Intel Xeon 6975P-C), summing to 14 s.", "r²SCAN+rVV10 relaxation (4 atoms, 75 k-points, 4 steps): 7 s on 4 vCPUs (AMD EPYC 9R45).", "r²SCAN+rVV10 single point with band energies, 2 runs (4 atoms, 75 k-points): 4 s (bands at 3 k-points) and 14 s (bands at 60 k-points) on 4 vCPUs (Intel Xeon).", "r²SCAN+rVV10+SOC single point with band energies (4 atoms, 75 k-points, bands at 9 k-points): 8 s on 4 vCPUs (Intel Xeon 6975P-C).", "r²SCAN+rVV10+SOC single point with band energies (4 atoms, 75 k-points, with a search for the band edges over many further k-points): 5 s on 16 vCPUs (AMD EPYC).", "The learned potential PET-MAD, first guess at the structure, which DFT may not use (4 atoms): 12 s on 4 vCPUs (Intel Xeon).", "r²SCAN+rVV10 single point, 4 runs (4 atoms): from 5 s (486 k-points) to 7 s (144 k-points, spin-polarised) on 4 vCPUs (AMD EPYC), summing to 23 s.", "r²SCAN+rVV10 relaxation (4 atoms, 144 k-points, 4 steps): 7 s on 4 vCPUs (AMD EPYC).", "r²SCAN+rVV10 relaxation (96 atoms, 2×2×2 k-mesh, 4 steps): 2.1 min on 16 vCPUs (AMD EPYC).", "r²SCAN+rVV10 single point with band energies, 4 runs (4 atoms): from 4 s (24 k-points, bands at 4 k-points) to 7 s (144 k-points, bands at 64 k-points) on 4 vCPUs (AMD EPYC), summing to 20 s.", "r²SCAN+rVV10 single point with band energies (96 atoms, 1 k-point, bands at 1 k-point): 23 s on 16 vCPUs (AMD EPYC).", "The learned potential PET-MAD, relaxations of the shaken end members, with the choice of their supercell (96 atoms): 48 s on 4 vCPUs (Intel Xeon).", "HSE06 single point with band energies (4 atoms, 48 k-points, bands at 4 k-points): 11 s on 16 vCPUs (AMD EPYC).", "HSE06 single point with band energies, 3 runs (4 atoms, bands at 4 k-points): from 12 s (75 k-points) to 17 s (24 k-points) on 16 vCPUs (AMD EPYC), summing to 45 s.", "icet and the learned potential PET-MAD, search for a special quasirandom structure, and its relaxation to start DFT from (96 atoms): 50 s on 4 vCPUs (AMD EPYC).", "r²SCAN+rVV10+SOC single point with band energies, 2 runs (4 atoms, 24 k-points, bands at 4 k-points): 8 to 12 s each on 4 vCPUs (AMD EPYC).", "r²SCAN+rVV10+SOC single point with band energies (96 atoms, 1 k-point, bands at 1 k-point): 2.0 min on 16 vCPUs (AMD EPYC).", "HSE06 single point with unfolded bands (96 atoms, 1 k-point, bands at 1 k-point): 14 min on 32 vCPUs (AMD EPYC).", "Together these used 9.4 vCPU-hours.", "Of these, the runs added for a random alloy's supercell (methods run: r²SCAN+rVV10, a learned potential, HSE06, r²SCAN+rVV10+SOC) used 9.4 vCPU-hours.", "A calculation may also rest on runs that weren't added for it.", "Its runs, timed or not, include those on its pure end members."]}}